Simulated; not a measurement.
{"molecule": "BMe3(OH2)", "what": "The cross section and rate for the ionisation of aquatrimethylboron by electrons, with its polarisability, in the gas", "formula": "C3H11BO", "ligands": {"Me": "methyl", "OH2": "aqua"}, "about": "Each species is calculated as one molecule in vacuum, in its lowest form found. Molecules are chosen to fill series, and some have never been made.", "series": ["The ions of MMe3(OH2), in the gas", "The ions of B(OH2)X3, in the gas", "The ions of BMe3L (L neutral), in the gas", "The ions of BMeₙ(OH2), in the gas"], "method": {"structure": "The lowest form found of the neutral, a singlet, from starts that the learned potential OrbMol-v2 proposed. It was relaxed in ωB97X-D3(BJ), in PySCF.", "cross_section": "The binary-encounter-Bethe (BEB) model of Kim and Rudd (Phys. Rev. A 50, 3954), a formula with no fitted constant, on the binding and kinetic energies of Hartree–Fock orbitals from PySCF 2.15.1. Those are in def2-TZVP. The level with the largest share (100%) of the orbital that ωB97X-D3(BJ)'s ion lacks is moved to ωB97M-V's vertical ionisation energy, as is any that lies above that, and the others keep Hartree–Fock's energies, which are often too deep. The rates depend strongly on those levels, so they're rougher than the peak. It's the total over all the ions that a collision gives, but leaves out excitation followed by autoionisation. Orbitals of like energies are listed together.", "on_G₀W₀'s_levels": "The same sum, on ωB97X-D3(BJ)'s orbitals in that basis, with their binding energies from PySCF's G₀W₀ (density-fitted, by analytic continuation), and with no level moved. Each estimates a band of the photoelectron spectrum, without spin–orbit coupling, though beyond about 20 eV a real band often breaks up into satellites. Levels that DFT puts deeper than 40 eV only keep DFT's energies, and are marked so. A level's make-up is Löwdin's, in the free atoms' orbitals.", "dipole_and_polarisability": "ωB97M-V without its VV10 term, in PySCF, with all electrons in x2c-TZVPPall and diffuse functions. The polarisability is the electronic part alone, from the dipole in small static fields."}, "checks_against_measurements": ["On 13 measured peak cross sections of main-group molecules (etchants, CO2 and halides of Si, Ga, Ge and Sn), BEB on Hartree–Fock's levels is off by a mean of 1.54 Å² (20.6%), and it misses the limits that were set beforehand (20% in values, 50% in their differences, and 85% of those with the right sign). Its mean signed error is -9.8%, and its largest is 3.71 Å². Its differences between related molecules are 38% off, and 10 of the 11 that are clearly not zero have the right sign. On those 13, BEB on G₀W₀'s levels is off by 22.7%, and misses the limits too. On 7 more (alcohols, oxides of nitrogen and C2H2), which are too few to judge, the two are off by 12.5% and 20.6%, or 16.1% and 19.5% with a rough value for SiMe4.", "The rates, and the cross sections away from the peak, aren't checked.", "On 240 measured photoelectron bands up to 20 eV, of 50 small closed-shell molecules with no metal (matched in order), G₀W₀ is off by a mean of 0.24 eV (1.6%) and at most 1.0 eV, which passes the limit of 3% that was set beforehand. On 58 measured first bands of closed shells, many with heavy atoms, G₀W₀ is off by a mean of 0.15 eV (1.3%) and at most 0.5 eV, which passes the limit of 3% that was set beforehand. Radicals' aren't checked.", "On 16 measured polarisabilities (of hydrides, halides, three metallocenes and OsO4), ωB97M-V is off by a mean of 0.31 Å³ (3.6%), which passes the limit of 6% that was set beforehand, as do its trends. It had no case like this one, so this counts as unchecked."], "vertical_ionisation_energy_eV": {"ωB97M-V": 10.1, "PBE0-D3(BJ)": 9.85, "r²SCAN-D4": 9.66, "B2GP-PLYP-D3(BJ)": 10.11, "CCSD(T)": 10.29}, "Hartree–Fock_orbitals_[binding_eV,kinetic_eV,electrons]": [[11.3, 32.6, 4, "moved to the ionisation energy"], [13.4, 27.1, 2], [13.6, 40.9, 2], [13.7, 26.7, 4], [14.8, 24.9, 4], [15.5, 29.5, 2], [16.8, 52.0, 2], [18.4, 49.0, 2], [21.0, 48.9, 2], [24.4, 33.4, 4], [26.0, 31.9, 2], [38.5, 71.2, 2], [205.8, 296.7, 2], [304.0, 435.9, 6], [561.2, 794.4, 2]], "BEB_cross_section_Å²": {"12 eV": 0.494, "15 eV": 1.62, "20 eV": 4.69, "30 eV": 9.18, "50 eV": 12.9, "70 eV": 13.7, "100 eV": 13.3, "200 eV": 10.6, "500 eV": 6.19, "1000 eV": 3.75}, "its_peak": {"eV": 74, "Å²": 13.7}, "BEB_rate_coefficient_for_Maxwellian_electrons_m³_per_s": {"kT = 2 eV": {"value": 2.8e-16, "with_the_methods'_highest_and_lowest_ionisation_energies": [2.5e-16, 3.5e-16]}, "kT = 3 eV": {"value": 2.4e-15, "with_the_methods'_highest_and_lowest_ionisation_energies": [2.3e-15, 2.8e-15]}, "kT = 5 eV": {"value": 1.7e-14, "with_the_methods'_highest_and_lowest_ionisation_energies": [1.6e-14, 1.8e-14]}, "kT = 10 eV": {"value": 9.1e-14, "with_the_methods'_highest_and_lowest_ionisation_energies": [8.9e-14, 9.5e-14]}}, "on_G₀W₀'s_levels": {"G₀W₀_levels_[binding_eV,kinetic_eV,electrons,make-up]": [[10.5, 33.4, 4, "62% C 2p"], [12.5, 46.9, 2, "41% O 2p, 35% C 2p"], [12.8, 27.8, 2, "56% C 2p, 42% H 1s"], [13.0, 27.9, 4, "56% C 2p, 38% H 1s"], [14.0, 26.0, 4, "56% C 2p, 32% H 1s"], [14.5, 28.5, 2, "53% C 2p, 24% H 1s"], [15.2, 48.5, 2, "54% O 2p, 24% C 2p"], [16.8, 47.9, 2, "58% O 2p"], [20.0, 49.9, 2, "67% O 2p, 28% H 1s"], [21.5, 34.2, 4, "48% C 2s, 34% H 1s"], [22.7, 32.5, 2, "48% C 2s, 32% H 1s"], [33.7, 71.5, 2, "69% O 2s, 24% H 1s"], [185.5, 296.3, 2, "99% B 1s", "DFT's"], [278.1, 435.5, 6, "99% C 1s", "DFT's"], [524.7, 793.8, 2, "100% O 1s", "DFT's"]], "BEB_cross_section_Å²": {"12 eV": 0.353, "15 eV": 1.82, "20 eV": 5.23, "30 eV": 10.1, "50 eV": 14.0, "70 eV": 14.8, "100 eV": 14.4, "200 eV": 11.3, "500 eV": 6.61, "1000 eV": 4.0}, "its_peak": {"eV": 73, "Å²": 14.8}, "BEB_rate_coefficient_for_Maxwellian_electrons_m³_per_s": {"kT = 2 eV": 2.7e-16, "kT = 3 eV": 2.5e-15, "kT = 5 eV": 1.8e-14, "kT = 10 eV": 1e-13}, "agreement": "Its first level, at 10.46 eV, is 4% above ωB97M-V's vertical ionisation energy. Its peak is 8% above that on Hartree–Fock's levels, and its rate at kT = 3 eV is 5% above theirs."}, "in_ωB97M-V": {"dipole_moment_D": 2.97, "mean_polarisability_Å³": 9.6}, "atoms_in_ωB97X-D3(BJ)_Å": "B 0.000 0.000 0.000; C -1.488 0.104 0.592; H -2.186 0.249 -0.252; H -1.644 0.966 1.265; H -1.829 -0.808 1.114; C 0.389 -1.356 -0.750; H -0.121 -1.373 -1.730; H 0.062 -2.269 -0.221; H 1.469 -1.445 -0.953; C 0.670 1.354 -0.520; H 0.526 2.213 0.159; H 1.749 1.254 -0.725; H 0.191 1.637 -1.475; O 1.004 -0.242 1.625; H 0.612 -1.014 2.057; H 0.771 0.510 2.187", "run_times": ["ωB97X-D3(BJ) relaxations of a neutral species, with its vibrations, and its single points in four functionals and with spin–orbit coupling, and its ions at that structure, its Hartree–Fock orbitals and its dipole in small fields, in PySCF (16 atoms): 348 s on 4 vCPUs (Intel Xeon).", "ωB97X-D3(BJ) single points of a neutral and its cation, with the neutral's Hartree–Fock orbitals and G0W0 levels, in PySCF (16 atoms): 42 s on 4 vCPUs (AMD EPYC)."]}